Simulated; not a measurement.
{"formula": "C12H11CdN9O3", "space_group": "C2", "property": "band gap", "method": {"name": "HSE06, without phonons or spin–orbit coupling, but for the values that name the coupling", "program": "dft", "known_error": "In our tests on 150 semiconductors to which it gave 1 to 4 eV, HSE06 missed the measured gap by 0.3 eV on average, and was up to about 1 eV too narrow in ionic ones."}, "notes": ["Coordinates of k are in the reciprocal axes of the conventional cell."], "structure": {"cell": {"a": 24.879, "b": 8.32, "c": 7.912, "beta": 105.01}, "sites": [["Cd", "4c", 0.1324, 0.0049, 0.2117], ["C", "4c", -0.0007, 0.6387, 0.2492], ["C", "4c", 0.0224, 0.4889, 0.2303], ["C", "4c", 0.0292, 0.7771, 0.231], ["C", "4c", 0.0538, 0.6534, 0.7095], ["C", "4c", 0.0672, 0.1322, 0.8167], ["C", "4c", 0.0731, 0.1311, 0.5305], ["C", "4c", 0.0736, 0.4832, 0.1909], ["C", "4c", 0.1003, 0.6263, 0.1746], ["C", "4c", 0.1292, 0.573, 0.6569], ["C", "4c", 0.1715, 0.4582, 0.6334], ["C", "4c", 0.2168, 0.3026, 0.1647], ["C", "4c", 0.2211, 0.8827, 0.9847], ["O", "4c", 0.0841, 0.5179, 0.7047], ["O", "4c", 0.1941, 0.8911, 0.4613], ["O", "4c", 0.2468, 0.1586, 0.6361], ["N", "4c", 0.0498, 0.1631, 0.6531], ["N", "4c", 0.078, 0.7807, 0.6698], ["N", "4c", 0.0764, 0.1161, 0.9686], ["N", "4c", 0.0786, 0.7701, 0.1958], ["N", "4c", 0.0898, 0.1137, 0.4065], ["N", "4c", 0.127, 0.7279, 0.6361], ["N", "4c", 0.1852, 0.869, 0.0537], ["N", "4c", 0.1947, 0.2156, 0.2411], ["N", "4c", 0.2383, 0.4116, 0.0855], ["H", "4c", 0.001, 0.3792, 0.2475], ["H", "4c", 0.0131, 0.8955, 0.2477], ["H", "4c", 0.0923, 0.3692, 0.1733], ["H", "4c", 0.1404, 0.6288, 0.1446], ["H", "4c", 0.1561, 0.3867, 0.5148], ["H", "4c", 0.1711, 0.8398, 0.5311], ["H", "4c", 0.1821, 0.3741, 0.7425], ["H", "4c", 0.2088, 0.5223, 0.6241], ["H", "4c", 0.217, 0.8041, 0.4298], ["H", "4c", 0.2277, 0.0691, 0.5648], ["H", "4c", 0.2417, 0.6155, 0.2467]], "relaxed_in": "r²SCAN+rVV10", "starting_structure": "a measured one from the Crystallography Open Database"}, "values": {"band_gap_eV": 3.86, "gap_type": "indirect", "valence_top_at": "zone-boundary point k = (1, 0, −0.5)", "conduction_bottom_at": "Γ", "least_direct_gap_eV": 3.92, "least_direct_gap_at": "Γ", "band_gap_with_spin_orbit_eV": 3.86}, "ground_state": {"method": "r²SCAN+rVV10", "program": "dft", "energy_above_hull_meV_per_atom": 258, "band_gap_eV": 2.94, "magnetic_order": "none"}, "notes_on_the_results": {"notes": ["Spin–orbit coupling doesn't change the gap in r²SCAN on this structure, and so is taken not to change HSE06's.", "The remaining notes are on the crystal's structure and ground state.", "Its volume ends 7% smaller than in the measured structure from which it began. The calculation leaves out thermal and zero-point expansion."]}, "run_times": {"this_property": ["HSE06 single point with band energies (72 atoms, 15 k-points, bands at 5 k-points): 65 s on 32 vCPUs (AMD EPYC).", "r²SCAN single point, 2 runs (72 atoms): 14 s (15 k-points) and 46 s (60 k-points) on 16 vCPUs (AMD EPYC).", "r²SCAN single point with band energies, 2 runs (72 atoms, 15 k-points): 46 s (bands at 28 k-points) and 59 s (bands at 58 k-points) on 16 vCPUs (AMD EPYC).", "r²SCAN+SOC single point with band energies (72 atoms, 15 k-points, with a search for the band edges over many further k-points): 3.6 min on 16 vCPUs (AMD EPYC).", "Together these used 2.3 vCPU-hours.", "Of these, the runs added for a study of the band edges with spin–orbit coupling (methods run: r²SCAN, r²SCAN+SOC) used 1.7 vCPU-hours.", "A calculation may also rest on runs that weren't added for it."]}}